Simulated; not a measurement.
{"formula": "Y12Ni6Bi", "space_group": "Im-3", "property": "Bader charges", "method": {"name": "r²SCAN, with Bader's analysis of the density", "program": "our DFT code", "known_error": "In our tests on over 100 crystals, our DFT code's and VASP's mean charges of an element differed by 0.01 e in the median, and by about 0.3 e at most, in perchlorates, where our DFT code's match a calculation with all the electrons."}, "notes": ["A Bader charge is not an oxidation state: in a salt it's usually smaller, and in an alloy it also counts how the atoms share the space.", "Our own script averages the atoms' charges, and gives any maximum of the density on a bond between two like atoms of a non-metal or metalloid to those atoms.", "Electrons between the atoms, as in an electride, count as an atom's unless the density has a maximum there.", "The values leave out spin–orbit coupling."], "caution": "Some of these results are doubtful; see the notes after them.", "structure": {"cell": {"a": 9.775}, "sites": [["Y", "24g", 0, 0.1899, 0.3076], ["Ni", "12e", 0.1204, 0, 0.5], ["Bi", "2a", 0, 0, 0]], "relaxed_in": "r²SCAN", "starting_structure": "a calculated one from the Alexandria database"}, "values": {"mean_charges_e": {"Y": null, "Ni": -1.92, "Bi": -2.06}, "mean_basin_volumes_Å3": {"Y": 20.4, "Ni": 26.5, "Bi": 48.4}, "electrons_outside_the_atoms_per_formula_unit": null}, "ground_state": {"method": "r²SCAN", "program": "our DFT code", "energy_above_hull_meV_per_atom": 0, "magnetic_order": "ferromagnetic", "kind_of_order_is_decided_in_this_method": false}, "notes_on_the_results": {"notes": ["The density has maxima away from the nuclei, whose 1.32 electrons per formula unit belong to no atom.", "Some are so faint that a small change of the density could remove them. Y has +1.24 e with them and about +1.13 without, so its charge is not settled.", "The basins leave out 3% of the cell, where the density is under 0.001 electrons per bohr³ or belongs to no atom.", "The remaining notes are on the crystal's structure and ground state.", "The magnetic order is undecided, since the lowest states are too close to rank with confidence. DFT often gives a metal weak moments that the real one lacks, so this one's may not be real."]}, "run_times": {"this_property": ["Our DFT code, r²SCAN single point with Bader charges (19 atoms, 6×6×6 k-mesh, spin-polarised): 52 s on 16 vCPUs (AMD EPYC)."]}}